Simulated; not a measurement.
{"formula": "TbMn6Sn6", "space_group": "P6/mmm", "property": "optical response and colour of a metal", "method": {"name": "r²SCAN", "program": "our DFT code", "known_error": "In our tests on 21 metals, its reflectance near 633 nm missed the measured one by 4 percentage points in the median, but by 19 to 28 in copper, TiN and AuAl₂, and in an earlier test by 38 in VN."}, "notes": ["The spectrum is that of independent particles, without local fields or spin–orbit coupling. The free electrons' damping isn't calculated, but taken as 0.1 eV. The transitions between bands are smeared by 0.1 eV, and their lifetimes, which would smooth peaks and dips, are left out.", "A reflectance is a flat surface's at normal incidence, and the colour is that of its mirror reflection in daylight. They and ε are means over polarisations. The film is free-standing and has that mean ε, and the sunlight is AM1.5G. The sphere is far smaller than the wavelength, and a value for a range is a mean over photon energy.", "These are the figures of the magnetic order that is given, and can change much with that order. The plasma energy and colour can be far off if the moments are false. The 4f electrons of Tb are held in the core, so every transition from or to them is missing.", "The lowest plasmon is taken as the first energy at which ε₁ rises through zero with an ε₂ under 2, or under 5 if that zero is sharp. The strongest peak of energy loss can lie far higher. Over 8 eV ε₁ often grazes zero, so the plasmon can be many eV wide, and another zero could have counted. Its energy hasn't been tested against measurement.", "The remaining notes are on the crystal's structure and ground state.", "Tb is calculated as trivalent, with its 4f electrons held in the core, so their moment and levels are left out. Its PAW file is pslibrary's, regenerated with an added f projector that was set by agreement with VASP.", "The ground state's values with spin–orbit coupling are our DFT code's without it, plus the changes that VASP finds in r²SCAN, since our DFT code can't add it with our PAW files that hold 4f electrons in the core.", "r²SCAN can give a metal moments that are too large, or that the real one lacks, and can choose the wrong order.", "r²SCAN's large moments on Mn made several metals' volumes over 5% too large in our tests."], "caution": "The crystal's structure or ground state is in some doubt; see the notes after the results.", "structure": {"cell": {"a": 5.685, "c": 9.143}, "sites": [["Tb", "1a", 0, 0, 0], ["Mn", "6i", 0.5, 0, 0.2469], ["Sn", "2c", "1/3", "2/3", 0], ["Sn", "2d", "1/3", "2/3", 0.5], ["Sn", "2e", 0, 0, 0.3358]], "relaxed_in": "r²SCAN", "starting_structure": "a measured one from the Crystallography Open Database"}, "values": {"unscreened_plasma_energy_of_free_electrons_eV": 3.75, "least_unscreened_plasma_energy_over_polarisations_eV": 3.28, "polarisation_of_plasmon_and_onset": "across c", "lowest_plasmon_eV": 14.68, "interband_onset_eV": null, "reflectance_percent": {"450 nm": 48, "550 nm": 55, "633 nm": 57, "650 nm": 58}, "permittivity_at_633_nm": {"ε1": -3.8, "ε2": 19}, "interband_ε2": {"0.5 eV": 78, "0.75 eV": 50, "1 eV": 46, "1.25 eV": 30, "1.5 eV": 26, "2 eV": 19, "3 eV": 12, "5 eV": 10}, "plasmonic_quality_−ε1/ε2_at_633_nm": 0.2, "colour_CIELAB": {"L*": 79, "a*": 0, "b*": 6, "C*": 6}, "sunlight_absorbed_by_an_opaque_piece_percent": 39, "daylight_through_a_10_nm_film_percent": 26, "width_of_hyperbolic_range_eV": 0.0, "absorption_of_a_small_sphere_in_water_um2_per_um3": {"400 to 700 nm": 18, "700 to 1350 nm": 4.9}, "mean_interband_ε2_from_800_to_2500_nm": 42}, "ground_state": {"method": "r²SCAN", "program": "our DFT code", "energy_above_hull_meV_per_atom": 5, "magnetic_order_without_4f_moments": "ferromagnetic", "kind_of_order_is_decided_in_this_method": false}, "notes_on_the_results": {"notes": ["The free electrons' plasma energy is 3.75 eV (4.0 across c and 3.3 along c). The plasmon is given for light polarised across c, where the crystal conducts best. That polarisation's ε₁ first rises through zero at 3.13 eV, but with an ε₂ of 10 that is too damped to count as a plasmon. The lowest zero that is sharp, or has little loss, is the plasmon at 14.68 eV.", "For light polarised across c, the ε₂ of the transitions between bands is already over 1 at 0.3 eV, the lowest energy that is looked at, so no onset is given. A clear window, in which it stays under 1 just above the plasmon, is looked for only where the plasmon lies under 5 eV.", "The absorption of a small sphere of it in water has no strong, clear peak between 0.5 and 5 eV, but rises to 54 μm² per μm³ by 5 eV. The sphere's plasmon needs ε₁ near −3.5 and a small ε₂.", "From 3.14 eV to 4.10 eV, ε₁ is negative for one polarisation and positive for another, and that is the widest of several such stretches. But to count as hyperbolic it has to be larger in size than ε₂ in both, and no such range is 0.05 eV wide. Within that stretch it comes nearest at 3.56 eV, where ε is 2.6 + 12i across c and −1.2 + 12i along c.", "The remaining notes are on the crystal's structure and ground state.", "Its volume ends 7% larger than in the measured structure from which it began, which is beyond the usual error.", "The magnetic order is undecided, since the lowest states are too close to rank with confidence."]}, "run_times": {"this_property": ["Our DFT code, r²SCAN single point with independent-particle optics (13 atoms, 600 k-points, 109 empty bands, spin-polarised): 1.7 h on 16 vCPUs (AMD EPYC)."]}}